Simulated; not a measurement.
{"formula": "Fe2GaO4", "space_group": "C2/c", "property": "electric field gradients and quadrupole couplings", "method": {"name": "r²SCAN+U (U = 2.5 eV on Fe)", "program": "dft", "known_error": "In our tests on 74 crystals, none a known magnet or with a U, 83 quadrupole couplings lay typically 10% from the measured ones, but small ones can be far off, and in four salts with nearly degenerate d orbitals Fe's Mössbauer splittings were mostly 1.6 to 3 times too large."}, "notes": ["The gradients are for atoms at rest. Vzz is the tensor's principal value of largest size. A coupling is the size of eQVzz/h, for the isotope's tabulated quadrupole moment Q (Stone, IAEA, INDC(NDS)-0833, 2021). A site's number counts its element's sites in the structure's order.", "The remaining notes are on the crystal's structure and ground state.", "In our tests on oxides, the gap in r²SCAN with a U missed measured ones by 0.5 eV on average, and was about as often too wide as too narrow.", "r²SCAN+U can choose the wrong magnetic order, or give one to a crystal that really has none.", "With a U, an order of the d orbitals can distort a crystal far more than it really does."], "caution": "The crystal's structure or ground state is in some doubt; see the notes after the results.", "structure": {"cell": {"a": 8.363, "b": 8.454, "c": 5.87, "beta": 134.17}, "sites": [["Fe", "4a", 0, 0, 0], ["Fe", "4c", 0.25, 0.25, 0], ["Ga", "4e", 0, 0.3821, 0.25], ["O", "8f", 0.0007, 0.2532, 0.5115], ["O", "8f", 0.2478, 0.0099, 0.0019]], "relaxed_in": "r²SCAN+U (U = 2.5 eV on Fe)", "starting_structure": "a calculated one from the Open Quantum Materials Database"}, "values": {"sites": {"Fe1": {"Vzz_1e21_V_per_m2": 15.5, "asymmetry": 0.55}, "Fe2": {"Vzz_1e21_V_per_m2": -3.52, "asymmetry": 0.04}, "Ga": {"Vzz_1e21_V_per_m2": 1.08, "asymmetry": 0.77, "isotope": "69Ga", "quadrupole_coupling_size_MHz": 4.45, "highest_NQR_line_MHz": 2.44}, "O1": {"Vzz_1e21_V_per_m2": 6.16, "asymmetry": 0.43, "isotope": "17O", "quadrupole_coupling_size_MHz": 3.81, "highest_NQR_line_MHz": 1.11}, "O2": {"Vzz_1e21_V_per_m2": 6.59, "asymmetry": 0.24, "isotope": "17O", "quadrupole_coupling_size_MHz": 4.08, "highest_NQR_line_MHz": 1.21}}}, "ground_state": {"method": "r²SCAN+U", "program": "dft", "energy_above_hull_meV_per_atom": 15, "magnetic_order": "antiferromagnetic"}, "notes_on_the_results": {"notes": ["By Löwdin's projections, Ga's p orbital along the axis of Vzz holds 0.44 electrons, and the two across it 0.43 each on average. These counts move charge from anions to cations, so they compare only between sites with like neighbours, and to about 0.03 electron. In our tests an imbalance of under 0.2 electron followed the gradient poorly.", "The gradients are those of the magnetic state, whose order, uneven filling of the orbitals or slight distortion can give a site a gradient or an asymmetry that the structure's symmetry forbids. Where it makes a site's atoms differ, the largest is given. Vzz runs from +0.69 to +1.08 at Ga. An NQR line leaves out the hyperfine field of that order, which would split it.", "The remaining notes are on the crystal's structure and ground state.", "The crystal's structure is within 0.1 Å of space group Imma.", "The crystal's relaxation began in space group Fd-3m with 14 atoms in the primitive cell, and didn't keep that symmetry.", "The electrons with a U may settle in several states, and this is the lowest that a search found in this cell."]}, "run_times": {"this_property": ["r²SCAN+U single point with electric field gradients (28 atoms, 192 k-points, spin-polarised): 2.2 min on 16 vCPUs (AMD EPYC).", "r²SCAN+U single point (28 atoms, 192 k-points, spin-polarised): 2.5 min on 16 vCPUs (AMD EPYC).", "Together these used 75 vCPU-minutes."]}}